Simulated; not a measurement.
{"material": "Sn(100) on PtSi(210) (MnP structure)", "family": "metal films on silicides and a germanide", "design": {"metal": "Sn(100)", "substrate": "PtSi(210)"}, "interface": "Sn(100) on PtSi(210) (MnP structure)", "metal_structure": "β-tin", "model": "A clean film on a clean face, at 0 K. It is strained to a common cell with at least six of its atoms to a layer, and never to a smaller one or a multiple of that, even where the two lattices match, so it usually meets the face at many different sites. The work of adhesion is the work to part them, or twice the metal's surface energy if that is less. The contact angle follows from it by the Young–Dupré equation.", "method": "r²SCAN+rVV10 with PAW at 450 eV, in the DFT code. The learned potential PET-MAD searched for the face's reconstruction and the film's placing, and DFT relaxed the lowest that it found, with the ceramic's lower half held and the film's outer layers rigid. There is no dipole correction. Each material's crystal and surface energy, and an insulator's band edges, were calculated once beforehand, and aren't among this design's timed runs.", "check_against_measurements": {"summary": "No measurement of wetting was found for these crystals, so the values are unchecked. On insulating oxides and halides, the same method's changes were 0.73 J/m² off, against 0.84 for predicting none.", "properties": {}}, "caution": "Some of these results are doubtful; see the notes after them.", "work_of_adhesion_J_per_m2": 1.19, "work_to_part_J_per_m2": 1.49, "work_to_part_before_sides_relax_J_per_m2": 1.98, "work_to_part_by_PET_MAD_J_per_m2": 1.06, "given_back_as_sides_relax_J_per_m2": {"film": 0.4, "ceramic": 0.09}, "contact_angle_degrees": 0, "metal_surface_energy_J_per_m2": 0.59, "ceramic_surface_energy_mean_of_both_faces_J_per_m2": 1.63, "first_layer_above_highest_ceramic_atom_angstrom": 1.97, "first_layer_to_nearest_ceramic_atom": {"Sn–Si": {"least_angstrom": 2.65, "mean_angstrom": 2.98, "film_atoms": 6, "film_atoms_near_the_least": 2, "near_means_within_angstrom": 0.35}, "Sn–Pt": {"least_angstrom": 2.76, "mean_angstrom": 3.12, "film_atoms": 6, "film_atoms_near_the_least": 4, "near_means_within_angstrom": 0.35}}, "in_the_top_angstrom_of_a_cell_of_the_bare_face": "2 Si and 2 Pt", "area_angstrom2": 54.1, "film_principal_strains": [0.0114, -0.0364], "angle_as_laid_between_film_shortest_in_plane_bond_and_face_shortest_repeat_degrees": 14.4, "k_mesh": [4, 3, 1], "crystals": ["PtSi is indexed in Pnma, with a = 5.602 Å, b = 3.598 Å, c = 5.934 Å, as DFT relaxed it. It started from the Crystallography Open Database's entry 2106969, which PET-MAD relaxed first."], "structure_relaxed_by_PET_MAD": {"cell_angstrom": [[0.0, 5.934, 0.0], [-9.12, 0.0, 0.0], [0.0, 0.0, 30.373]], "elements": ["Si", "Si", "Pt", "Pt", "Pt", "Pt", "Si", "Si", "Si", "Si", "Pt", "Pt", "Pt", "Pt", "Si", "Si", "Si", "Si", "Pt", "Pt", "Pt", "Pt", "Si", "Si", "Si", "Si", "Pt", "Pt", "Pt", "Pt", "Si", "Si", "Sn", "Sn", "Sn", "Sn", "Sn", "Sn", "Sn", "Sn", "Sn", "Sn", "Sn", "Sn", "Sn", "Sn", "Sn", "Sn", "Sn", "Sn", "Sn", "Sn", "Sn", "Sn", "Sn", "Sn"], "positions_angstrom": [[-1.328, 3.705, 5.5], [-5.888, 5.193, 5.501], [-3.506, 4.781, 5.881], [-8.067, 4.117, 5.883], [-4.966, 1.045, 6.846], [-0.406, 1.92, 6.846], [-2.42, 0.64, 6.981], [-6.98, 2.326, 6.982], [-8.96, 5.568, 7.447], [-4.399, 3.331, 7.444], [-6.331, 4.703, 8.015], [-1.772, 4.196, 8.015], [-7.828, 1.145, 8.986], [-3.268, 1.822, 8.986], [-5.278, 0.489, 9.333], [-0.718, 2.478, 9.333], [-7.173, 3.404, 9.798], [-2.641, 5.488, 9.787], [-0.03, 4.778, 10.114], [-4.608, 4.125, 10.16], [-1.519, 1.164, 11.156], [-6.062, 1.78, 11.166], [-8.054, 0.403, 11.662], [-3.561, 2.494, 11.69], [-5.467, 5.37, 12.1], [-0.924, 3.518, 11.983], [-2.927, 4.779, 12.36], [-7.475, 4.078, 12.334], [-4.462, 1.11, 13.455], [-8.965, 1.84, 13.338], [-1.973, 0.676, 13.617], [-6.5, 2.385, 13.732], [-5.482, 6.337, 15.916], [-8.474, 7.042, 15.953], [-11.743, 7.243, 16.178], [-6.061, 3.482, 16.225], [-8.86, 4.17, 14.936], [-12.093, 4.172, 15.08], [-4.117, 3.549, 19.023], [-7.25, 3.578, 18.964], [-10.221, 3.567, 18.961], [-4.569, 6.513, 18.907], [-7.596, 6.548, 19.098], [-10.634, 6.518, 19.068], [-5.604, 6.536, 21.94], [-8.644, 6.536, 21.94], [-11.684, 6.536, 21.94], [-6.364, 3.569, 21.94], [-9.404, 3.569, 21.94], [-12.444, 3.569, 21.94], [-4.084, 3.569, 24.873], [-7.124, 3.569, 24.873], [-10.164, 3.569, 24.873], [-4.844, 6.536, 24.873], [-7.884, 6.536, 24.873], [-10.924, 6.536, 24.873]]}, "structure_relaxed_by_DFT": {"cell_angstrom": [[0.0, 5.934, 0.0], [-9.12, 0.0, 0.0], [0.0, 0.0, 30.373]], "elements": ["Si", "Si", "Pt", "Pt", "Pt", "Pt", "Si", "Si", "Si", "Si", "Pt", "Pt", "Pt", "Pt", "Si", "Si", "Si", "Si", "Pt", "Pt", "Pt", "Pt", "Si", "Si", "Si", "Si", "Pt", "Pt", "Pt", "Pt", "Si", "Si", "Sn", "Sn", "Sn", "Sn", "Sn", "Sn", "Sn", "Sn", "Sn", "Sn", "Sn", "Sn", "Sn", "Sn", "Sn", "Sn", "Sn", "Sn", "Sn", "Sn", "Sn", "Sn", "Sn", "Sn"], "positions_angstrom": [[-1.328, 3.705, 5.5], [-5.888, 5.193, 5.501], [-3.506, 4.781, 5.881], [-8.067, 4.117, 5.883], [-4.966, 1.045, 6.846], [-0.406, 1.92, 6.846], [-2.42, 0.64, 6.981], [-6.98, 2.326, 6.982], [-8.96, 5.568, 7.447], [-4.399, 3.331, 7.444], [-6.331, 4.703, 8.015], [-1.772, 4.196, 8.015], [-7.828, 1.145, 8.986], [-3.268, 1.822, 8.986], [-5.278, 0.489, 9.333], [-0.718, 2.478, 9.333], [-7.229, 3.42, 9.779], [-2.674, 5.486, 9.774], [-0.072, 4.783, 10.132], [-4.628, 4.134, 10.156], [-1.572, 1.183, 11.141], [-6.13, 1.78, 11.126], [-8.086, 0.406, 11.62], [-3.582, 2.516, 11.628], [-5.514, 5.355, 12.083], [-0.964, 3.52, 11.995], [-2.948, 4.787, 12.356], [-7.503, 4.082, 12.319], [-4.495, 1.129, 13.325], [-8.969, 1.834, 13.281], [-1.985, 0.664, 13.604], [-6.507, 2.407, 13.695], [-5.384, 6.351, 15.843], [-8.34, 7.108, 15.893], [-11.623, 7.185, 16.134], [-6.104, 3.516, 16.203], [-8.84, 4.214, 14.892], [-12.072, 4.109, 15.047], [-4.278, 3.481, 18.932], [-7.421, 3.602, 18.908], [-10.402, 3.562, 18.912], [-4.752, 6.437, 18.885], [-7.788, 6.551, 18.954], [-10.808, 6.507, 19.015], [-5.624, 6.521, 21.904], [-8.664, 6.521, 21.904], [-11.704, 6.521, 21.904], [-6.384, 3.554, 21.904], [-9.424, 3.554, 21.904], [-12.464, 3.554, 21.904], [-4.104, 3.554, 24.837], [-7.144, 3.554, 24.837], [-10.184, 3.554, 24.837], [-4.864, 6.521, 24.837], [-7.904, 6.521, 24.837], [-10.944, 6.521, 24.837]]}, "work_of_adhesion_is_capped": "The calculated work to part is larger than the metal's own work of cohesion, so the work of adhesion is the latter. The work to part is the interface's, and a margin of under about 0.1 J/m² doesn't settle which would break first.", "notes_on_the_results": {"warnings": ["The first layer has been pulled out of shape. For 2 of its 6 Sn, the nearest atom of the film's other layers is 4.15 to 4.30 Å away, against 3.03 Å as it was laid. Parting the film just behind that layer wasn't calculated."]}, "run_times": ["search of a film's placings with PET-MAD (56 atoms): 51 s on 16 vCPUs (AMD EPYC).", "r²SCAN+rVV10 relaxation of a slab, 5 runs (24 to 56 atoms): 40 to 344 s each on 16 vCPUs (AMD EPYC, Intel Xeon)."]}